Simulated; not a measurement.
{"formula": "Ba3MgZn3", "space_group": "Cmcm", "property": "Bader charges", "method": {"name": "r²SCAN, with Bader's analysis of the density", "program": "our DFT code", "known_error": "In our tests on over 100 crystals, our DFT code's and VASP's mean charges of an element differed by 0.01 e in the median, and by about 0.3 e at most, in perchlorates, where our DFT code's match a calculation with all the electrons."}, "notes": ["Sites are numbered by element in the order of the structure's list, and are given only where an element's atoms differ by 0.05 e or more.", "A Bader charge is not an oxidation state: in a salt it's usually smaller, and in an alloy it also counts how the atoms share the space.", "Our own script averages the atoms' charges, and gives any maximum of the density on a bond between two like atoms of a non-metal or metalloid to those atoms.", "Electrons between the atoms, as in an electride, count as an atom's unless the density has a maximum there."], "caution": "The crystal's structure or ground state is in some doubt; see the notes after the results.", "structure": {"cell": {"a": 4.859, "b": 12.397, "c": 15.451}, "sites": [["Ba", "4c", 0, 0.008, 0.25], ["Ba", "8f", 0, 0.2703, 0.6053], ["Mg", "4a", 0, 0, 0], ["Zn", "4c", 0, 0.3172, 0.25], ["Zn", "8f", 0, 0.4426, 0.0792]], "relaxed_in": "r²SCAN", "starting_structure": "a calculated one from the Alexandria database"}, "values": {"mean_charges_e": {"Ba": 1.0, "Mg": 0.78, "Zn": -1.26}, "charges_of_unlike_sites_e": {"Zn1": -1.02, "Zn2": -1.38}, "mean_basin_volumes_Å3": {"Ba": 34.4, "Mg": 19.2, "Zn": 36.8}}, "ground_state": {"method": "r²SCAN", "program": "our DFT code", "energy_above_hull_meV_per_atom": 38, "magnetic_order": "ferromagnetic", "kind_of_order_is_decided_in_this_method": false}, "notes_on_the_results": {"notes": ["The remaining notes are on the crystal's structure and ground state.", "The magnetic order is undecided, since a rougher run with opposed spins, which are slight within the atomic spheres, ended near or below parallel spins and wasn't followed up. DFT often gives a metal weak moments that the real one lacks, so this one's may not be real."]}, "run_times": {"this_property": ["Our DFT code, r²SCAN single point with Bader charges (14 atoms, 192 k-points, spin-polarised): 76 s on 16 vCPUs (AMD EPYC)."]}}